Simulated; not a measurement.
{"material": "amorphous Si₆₆La₂₉Sr₅ oxide", "family": "silicate glasses and oxynitrides", "design": {"base": "Si", "second": "Sr", "second_percent": 5, "third": "La", "third_percent": 29, "fourth": null, "fourth_percent": 0, "nitrogen": 0}, "nominal_atomic_percent": {"La": 10.34, "O": 64.35, "Si": 23.53, "Sr": 1.78}, "method": "One cell of this glass, which learned potentials quenched from the melt and DFT then relaxed. One cell's values scatter about the glass's. Springs kept the hot anions from pairing. So fast a quench leaves more disorder than a real glass has, and the composition may really crystallise or unmix. VASP then calculated the cells in r²SCAN+rVV10 at one k-point, without spin. A cell counts as relaxed if no force is over 0.15 eV/Å. A learned potential proposes how the ions follow a strain or a field, and directions in which it slides are pinned. That can leave one cell's modulus a fifth too high. The moduli are Voigt's averages, an upper bound. Neighbours are counted within 1.32 times the cation's usual distance to its three nearest anions, and their means are over the cations. The mean bond length averages each kind of bond's median. The formation energy is from the elements' crystals and molecules, whose runs had their own cutoff and k-meshes, with no correction. The electrons' responses are plain r²SCAN's. The spectrum is of independent electrons on a finer mesh, with the empty bands raised by HSE06's shift. Tauc's line is fitted where α is 30,000 to 200,000 per cm, and no gap is given where it ends well below the cells' lowest transitions. The index is at 633 nm, from ε∞ in a finite field, with that spectrum's dispersion.", "check_against_measurements": {"summary": "Against measurements on dense films and bulk glasses of oxides and oxynitrides, this method's mean error, and its root-mean-square error in a change, were: density 1% low and 5% (45 cases); Young's modulus 18% low and 21% (29 cases); index 1% high and 3% (34 cases); dielectric constant κ 3% low and 37% (76 cases); Tauc gap 13% low and 23% (31 cases, and 1 with no value). Over amorphous materials of all sorts, they were 1% high and 2% for 50 bond lengths, and 1% high and 13% for 53 coordination numbers. No formation energy or thermal conductivity was compared.", "properties": {"density": {"bar": "met", "least_change_taken_as_resolved": "12%"}, "Young's modulus": {"bar": "missed, with an error in a change of 21% (23% among films), against a bar of 11% and 64% for predicting no change", "least_change_taken_as_resolved": "26%"}, "refractive index": {"bar": "missed, with an error in a change of 4.1% among films, against a bar of 3.5% and 19% for predicting no change", "least_change_taken_as_resolved": "7%"}, "dielectric constant κ": {"bar": "missed, with an error in a change of 37% (45% among films), against a bar of 15% and 90% for predicting no change", "least_change_taken_as_resolved": "45%"}, "Tauc gap": {"bar": "missed, with an error in a change of 23%, against a bar of 9% and 39% for predicting no change", "least_change_taken_as_resolved": "26%"}, "mean bond length": {"bar": "missed, with an error in a change of 2.7% among films, against a bar of 2% and 22% for predicting no change", "least_change_taken_as_resolved": "4%"}, "mean coordination number": {"bar": "missed, with an error in a change of 13% (15% among films), against a bar of 10% and 69% for predicting no change", "least_change_taken_as_resolved": "17%"}}}, "atoms_in_the_cell": {"La": 10, "O": 63, "Si": 23, "Sr": 2}, "density_g_per_cm3": 3.971, "youngs_modulus_gpa": 70.861, "mean_coordination": 5.086, "mean_bond_length_angstrom": 2.058, "formation_energy_ev_per_atom": -3.245, "static_dielectric_constant": 11.382, "refractive_index": 1.715, "tauc_gap_ev": 6.325, "bulk_modulus_gpa": 61.242, "shear_modulus_gpa": 27.105, "electronic_dielectric_constant": 2.897, "hse06_gap_between_levels_at_gamma_ev": 5.742, "failures": [], "structure_from_the_learned_potential": {"cubic_cell_side_angstrom": 11.037, "positions_angstrom": {"La": [[3.914, 6.602, 10.519], [10.488, 5.335, 8.487], [6.139, 0.19, 5.042], [10.443, 0.631, 0.459], [0.569, 6.237, 1.349], [8.81, 8.072, 6.529], [8.613, 8.409, 10.932], [6.66, 1.194, 1.067], [2.923, 0.212, 9.624], [1.451, 6.313, 5.198]], "O": [[1.895, 9.365, 6.205], [1.067, 4.335, 6.563], [5.979, 8.791, 0.616], [0.431, 1.785, 6.941], [5.716, 10.495, 2.762], [4.976, 2.778, 4.52], [5.2, 5.431, 0.873], [10.367, 9.584, 6.87], [10.449, 7.372, 9.821], [7.526, 10.239, 6.973], [6.279, 3.329, 2.29], [10.31, 7.425, 4.69], [8.976, 10.174, 9.4], [0.653, 3.29, 9.172], [0.511, 2.577, 2.186], [4.052, 8.922, 9.778], [2.428, 5.13, 9.328], [1.765, 7.593, 10.861], [8.121, 6.475, 8.432], [9.269, 4.634, 6.534], [6.051, 7.827, 2.924], [3.677, 7.507, 4.311], [5.993, 7.295, 5.528], [2.225, 2.326, 5.132], [7.886, 0.647, 3.656], [2.118, 3.554, 0.374], [5.907, 2.954, 10.913], [3.115, 2.772, 2.708], [8.03, 6.679, 4.117], [7.193, 1.051, 8.978], [3.624, 10.937, 4.791], [1.482, 8.056, 3.111], [9.456, 4.049, 2.469], [0.626, 0.74, 9.43], [0.374, 7.26, 7.175], [9.536, 2.083, 8.738], [10.429, 10.981, 2.846], [7.719, 3.894, 8.969], [5.557, 5.621, 8.971], [10.221, 4.711, 0.003], [8.421, 10.411, 1.371], [3.775, 8.872, 2.07], [6.669, 4.793, 6.804], [0.68, 4.945, 3.364], [3.524, 6.718, 6.754], [9.553, 7.415, 1.977], [2.942, 6.324, 1.885], [8.804, 2.379, 0.57], [3.472, 0.192, 7.451], [7.507, 3.579, 4.617], [10.974, 9.433, 0.153], [7.708, 4.839, 0.676], [8.614, 9.173, 3.799], [10.728, 2.897, 4.677], [5.743, 5.333, 3.821], [4.552, 9.162, 6.288], [2.028, 0.921, 1.04], [3.169, 2.558, 9.111], [7.721, 2.402, 6.832], [3.239, 4.663, 4.813], [5.077, 0.057, 10.778], [6.616, 9.457, 9.294], [1.237, 9.165, 8.784]], "Si": [[6.426, 6.756, 4.048], [0.701, 8.878, 7.253], [2.024, 2.443, 1.557], [6.184, 4.222, 0.797], [6.128, 3.777, 3.823], [9.244, 7.649, 3.526], [3.304, 10.259, 6.215], [0.846, 2.911, 5.845], [0.626, 8.433, 10.126], [5.393, 9.07, 2.145], [2.18, 3.61, 9.767], [7.652, 10.534, 8.561], [7.916, 3.905, 6.149], [10.814, 3.624, 3.233], [3.326, 3.191, 4.272], [0.08, 1.897, 8.501], [2.996, 7.614, 2.797], [9.069, 3.963, 0.852], [6.988, 5.302, 8.377], [5.373, 9.589, 10.319], [4.398, 7.62, 5.805], [7.981, 2.372, 8.445], [8.878, 10.598, 2.974]], "Sr": [[1.726, 10.526, 3.266], [3.968, 4.432, 7.338]]}}, "structure_relaxed_by_dft": {"cubic_cell_side_angstrom": 11.04, "positions_angstrom": {"La": [[3.915, 6.602, 10.515], [10.495, 5.333, 8.499], [6.13, 0.176, 5.037], [10.458, 0.632, 0.466], [0.582, 6.219, 1.355], [8.805, 8.078, 6.527], [8.61, 8.416, 10.93], [6.656, 1.205, 1.062], [2.937, 0.231, 9.62], [1.456, 6.327, 5.208]], "O": [[1.897, 9.343, 6.221], [1.07, 4.336, 6.568], [5.982, 8.773, 0.605], [0.436, 1.78, 6.947], [5.707, 10.49, 2.746], [4.98, 2.785, 4.52], [5.244, 5.492, 0.886], [10.366, 9.587, 6.887], [10.455, 7.374, 9.845], [7.515, 10.247, 6.97], [6.283, 3.348, 2.292], [10.322, 7.434, 4.687], [8.984, 10.176, 9.397], [0.645, 3.279, 9.18], [0.516, 2.572, 2.19], [4.05, 8.922, 9.769], [2.39, 5.15, 9.337], [1.773, 7.602, 10.889], [8.123, 6.491, 8.439], [9.274, 4.632, 6.553], [6.071, 7.834, 2.93], [3.695, 7.506, 4.311], [6.017, 7.314, 5.53], [2.233, 2.337, 5.138], [7.872, 0.644, 3.651], [2.114, 3.569, 0.379], [5.875, 2.976, 10.933], [3.124, 2.783, 2.705], [8.045, 6.666, 4.107], [7.189, 1.052, 8.987], [3.595, 10.934, 4.773], [1.489, 8.014, 3.114], [9.463, 4.043, 2.467], [0.625, 0.732, 9.436], [0.367, 7.259, 7.196], [9.532, 2.094, 8.728], [10.43, 10.979, 2.85], [7.704, 3.902, 8.98], [5.55, 5.636, 8.976], [10.239, 4.707, 11.038], [8.42, 10.421, 1.364], [3.78, 8.836, 2.05], [6.673, 4.812, 6.804], [0.683, 4.941, 3.381], [3.54, 6.729, 6.76], [9.564, 7.417, 1.964], [2.944, 6.282, 1.889], [8.807, 2.373, 0.556], [3.463, 0.198, 7.44], [7.521, 3.593, 4.615], [10.988, 9.446, 0.171], [7.72, 4.832, 0.673], [8.608, 9.168, 3.787], [10.726, 2.889, 4.684], [5.738, 5.34, 3.835], [4.558, 9.182, 6.268], [2.042, 0.928, 1.019], [3.165, 2.577, 9.118], [7.697, 2.411, 6.838], [3.243, 4.677, 4.817], [5.085, 0.05, 10.782], [6.626, 9.464, 9.299], [1.236, 9.168, 8.804]], "Si": [[6.441, 6.755, 4.052], [0.697, 8.876, 7.273], [2.029, 2.448, 1.558], [6.187, 4.247, 0.807], [6.135, 3.786, 3.829], [9.252, 7.646, 3.518], [3.292, 10.262, 6.207], [0.847, 2.908, 5.849], [0.629, 8.437, 10.15], [5.397, 9.058, 2.137], [2.164, 3.622, 9.774], [7.656, 10.543, 8.561], [7.917, 3.913, 6.152], [10.816, 3.619, 3.242], [3.331, 3.202, 4.272], [0.072, 1.888, 8.505], [3.009, 7.579, 2.797], [9.082, 3.958, 0.847], [6.987, 5.315, 8.382], [5.375, 9.583, 10.318], [4.416, 7.629, 5.806], [7.973, 2.382, 8.453], [8.873, 10.6, 2.972]], "Sr": [[1.719, 10.484, 3.23], [3.955, 4.439, 7.338]]}}, "run_times": ["melt and quench on the learned potential PET-MAD-S 1.6 (with VASP's single points, to correct its pressure), 6 runs (96 to 98 atoms): 2,840 to 5,039 s each on 4 vCPUs (Intel Xeon).", "r²SCAN+rVV10 relaxation in VASP, 6 runs (96 to 98 atoms): 412 to 1,825 s each on 16 vCPUs (AMD EPYC, Intel Xeon).", "r²SCAN response to a field in VASP, 4 runs (96 to 98 atoms): 1,214 to 3,064 s each on 16 vCPUs (AMD EPYC, Intel Xeon).", "r²SCAN response to a field in VASP (again, by damped steps, as the Born charges had missed their sum rule) (98 atoms): 2,346 s on 16 vCPUs (AMD EPYC).", "r²SCAN+rVV10 force constants in VASP, 4 runs (96 to 98 atoms): 666 to 1,267 s each on 16 vCPUs (AMD EPYC).", "r²SCAN+rVV10 elastic constants in VASP, 6 runs (96 to 98 atoms): 1,026 to 1,507 s each on 16 vCPUs (AMD EPYC, Intel Xeon).", "HSE06 levels in VASP, 4 runs (96 to 98 atoms): 224 to 400 s each on 16 vCPUs (AMD EPYC, Intel Xeon).", "r²SCAN optical spectrum in VASP, 4 runs (96 to 98 atoms): 581 to 1,095 s each on 16 vCPUs (AMD EPYC, Intel Xeon)."]}